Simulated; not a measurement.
{"layers_of": "MeCp", "formula": "C6H7", "series": "Only the coverage changes.", "abbreviations": {"MeCp": "methylcyclopentadienyl, C6H7"}, "face": "Rh(111)", "about": "Part of a network of reactions for the thermal atomic layer deposition of Rh on itself. The slab was cut from the crystal at rev-vdW-DF2's lattice (a = 3.811 Å), and is 6.6 Å thick, with its lowest 50% of atoms held. In rev-vdW-DF2's tests of this slab with Cl, CO and an adatom, a finer k-mesh than the energies' moved an energy of adsorption by up to 0.01 eV (0.6%), a wider cell (where the site was the same) by 0.04 eV (2.1%), and more held layers by 0.06 eV (3.0%), where the percentages are of those energies' mean size. The clean slab has no moment in rev-vdW-DF2, but r²SCAN+rVV10 has a magnetic state that is 3 meV an atom lower, which isn't used.", "method": "Plane-wave PAW DFT in our DFT code. rev-vdW-DF2 made the structures and vibrations, from starts that learned potentials proposed, and r²SCAN+rVV10, optB88-vdW and RPBE are single points on those structures. optB88-vdW is close kin to rev-vdW-DF2, so their agreement shows little. RPBE has no dispersion, so it binds large fragments too weakly, to the slab and to each other. A star marks what is adsorbed. Energies are electronic, with no zero-point energy unless they say so. PET-MAD ran with D3 dispersion. The slab is Rh100, with its lowest 50 atoms held, in a cell of 1.57 nm² by 27.5 Å, with a dipole correction. Its k-mesh is 2×2 shifted for structures and 3×3 for energies, which are extrapolated from a Gaussian smearing of 0.2 eV. Each energy had a search for lower electronic states. rev-vdW-DF2's also tested for a magnet, and the other methods have spin only where it found one. Each layer is the lowest that was found with every copy whole and touching the slab, and with no atom of the slab over about 1.8 Å from its site. It has to repeat with the cell, so an order that doesn't fit is missed. Copies may not come within bonding distance, of about 1.25 single bonds, except by metal, Si or B atoms, or as bare P. Nothing here tests a layer against breaking up, or against a compound of the film. The cell holds only a few copies, and some counts can't pack evenly in it. So where the binding jumps, and by how much, depends on the cell as well as on the ligand. ", "known_errors": ["Against 9 binding energies of H, O and small molecules on Ru, Rh and Ir, derived from measurements, the mean absolute error was 0.33 eV (29% of the mean size) in rev-vdW-DF2, 0.49 (43%) in r²SCAN+rVV10, 0.33 (29%) in optB88-vdW and 0.29 (25%) in RPBE. In rev-vdW-DF2, all of them were too strong. RPBE's error is mostly that of NH₃ and two alkanes, which it binds too weakly or not at all. In rev-vdW-DF2, 7 differences between them of over 0.2 eV (0.61 on average) were 25% off, and 100% had the right sign. So rev-vdW-DF2 missed our pass mark (0.2 eV and 25%, with differences under 50% off and 85% right in sign). Trends between faces are barely tested. No measured case had a halogen, a precursor or a large ligand, or was on Mo or a compound.", "Against the 7 densest layers seen in vacuum on Ru and Rh, the mean absolute error was 0.10 of a layer (17% of the mean size) in rev-vdW-DF2, 0.14 (23%) in r²SCAN+rVV10, 0.10 (17%) in optB88-vdW and 0.08 (14%) in RPBE. Ours end where one more molecule binds by under 30 kT, partly at assumed temperatures, and Cl's and Br's were 56% and 31% too dense in rev-vdW-DF2, though slow sticking may limit the measured ones. Against 2 measured falls of binding with coverage on Ru, the mean absolute error was 0.18 eV (41% of the mean size) in rev-vdW-DF2, 0.15 (34%) in r²SCAN+rVV10, 0.18 (40%) in optB88-vdW and 0.07 (16%) in RPBE. So rev-vdW-DF2 met our pass mark (20% in the layers, and 0.2 eV and 50% in the falls). No measured case was of a large ligand, or on Mo or a compound.", "For 42 random fragments and faces, a search twice as long from another seed differed by 0.010 eV a copy on average over 216 counts (4% of their mean change with coverage), and 0.24 at worst, where no atom of the slab had moved by over 0.8 Å. Where one had, it was 0.037 eV a copy on average over 69 counts (11% of their mean change with coverage), and 0.23 at worst.", "In 54 random cases with no spin in the narrower cells, VASP's r²SCAN+rVV10 gave the changes in a copy's mean energy with coverage within 0.011 eV of this program's on average (2.4% of their mean size), and 0.05 eV at worst."], "search": "At each count the learned potential PET-MAD began 80 to 96 relaxations, of ordered and random arrangements and of changes to the lowest. Another learned potential also ranked the lowest, with short anneals. DFT relaxed up to 5 of each count, and a lower one may exist.", "reaction": "6 CH4(g) → (MeCp)* + 8.5 H2(g)", "how_to_read": "A further copy's energy is the mean for those added since the row before. Structures have z from the clean slab's highest atom, and leave out H. Distances between copies leave out H.", "clean_face_in_rev-vdW-DF2": {"sides_Å": [[13.48, 0.0], [-6.74, 11.67]], "repeats_of_its_smallest_cell": 25, "work_function_eV": 5.42, "highest_atoms_Å": "Rh 0.00 0.00 -2.17; Rh -1.35 2.33 -2.17; Rh -2.70 4.67 -2.17; Rh -4.04 7.00 -2.17; Rh -5.39 9.34 -2.17; Rh 2.69 0.00 -2.17; Rh 1.35 2.33 -2.17; Rh 0.00 4.67 -2.17; Rh -1.35 7.00 -2.17; Rh -2.70 9.34 -2.17; Rh 5.39 0.00 -2.17; Rh 4.04 2.33 -2.17; Rh 2.69 4.67 -2.17; Rh 1.35 7.00 -2.17; Rh 0.00 9.34 -2.17; Rh 8.08 0.00 -2.17; Rh 6.74 2.33 -2.17; Rh 5.39 4.67 -2.17; Rh 4.04 7.00 -2.17; Rh 2.69 9.34 -2.17; Rh 10.78 0.00 -2.17; Rh 9.43 2.33 -2.17; Rh 8.08 4.67 -2.17; Rh 6.74 7.00 -2.17; Rh 5.39 9.34 -2.17; Rh 0.00 1.55 0.00; Rh -1.34 3.89 0.00; Rh -2.69 6.22 0.00; Rh -4.04 8.56 0.00; Rh -5.39 10.89 0.00; Rh 2.70 1.55 0.00; Rh 1.35 3.89 0.00; Rh 0.00 6.22 0.00; Rh -1.34 8.56 0.00; Rh -2.69 10.89 0.00; Rh 5.39 1.55 0.00; Rh 4.05 3.89 0.00; Rh 2.70 6.22 0.00; Rh 1.35 8.56 0.00; Rh 0.00 10.89 0.00; Rh 8.09 1.55 0.00; Rh 6.74 3.89 0.00; Rh 5.39 6.22 0.00; Rh 4.05 8.56 0.00; Rh 2.70 10.89 0.00; Rh 10.78 1.55 0.00; Rh 9.44 3.89 0.00; Rh 8.09 6.22 0.00; Rh 6.74 8.56 0.00; Rh 5.39 10.89 0.00"}, "layers": [{"copies": 1, "per_nm²": 0.6, "each_further_copy_eV": {"rev-vdW-DF2": 3.98, "r²SCAN+rVV10": 4.46, "optB88-vdW": 4.05, "RPBE": 6.3, "range": "2.32 eV, 49% of their mean size (0.48 eV without RPBE)", "signs": "agree"}, "in_rev-vdW-DF2": {"copies_by_their_bonds": {"C to 1 Rh (×5)": 1}, "bonds_to_the_slab_Å": {"C–Rh": "2.12 to 2.21"}, "mean_bader_charge_e": -0.1, "work_function_eV": 4.72, "largest_move_of_a_slab_atom_Å": 0.19, "structure_Å": "C 8.87 2.31 2.91; C 8.62 3.62 2.23; C 7.24 4.18 2.12; C 7.38 5.65 2.16; C 8.78 5.99 2.19; C 9.54 4.72 2.21"}}, {"copies": 2, "per_nm²": 1.3, "each_further_copy_eV": {"rev-vdW-DF2": 4.13, "r²SCAN+rVV10": 4.6, "optB88-vdW": 4.18, "RPBE": 6.5, "range": "2.37 eV, 49% of their mean size (0.47 eV without RPBE)", "signs": "agree"}, "mean_of_all_copies_eV": {"rev-vdW-DF2": 4.05, "r²SCAN+rVV10": 4.53, "optB88-vdW": 4.12, "RPBE": 6.4}, "in_rev-vdW-DF2": {"copies_by_their_bonds": {"C to 1 Rh (×5)": 2}, "bonds_to_the_slab_Å": {"C–Rh": "2.12 to 2.21"}, "to_the_nearest_other_copy_Å": "4.17", "mean_bader_charge_e": -0.16, "work_function_eV": 4.22, "largest_move_of_a_slab_atom_Å": 0.2, "structure_Å": "C 3.78 7.50 2.92; C 2.52 7.06 2.23; C 1.35 7.97 2.12; C 0.15 7.10 2.16; C 0.56 5.73 2.19; C 2.04 5.70 2.21; C 10.23 -0.01 2.93; C 9.97 1.30 2.23; C 8.59 1.84 2.12; C 8.72 3.31 2.15; C 10.12 3.66 2.19; C 10.89 2.40 2.21"}}, {"copies": 3, "per_nm²": 1.9, "each_further_copy_eV": {"rev-vdW-DF2": 4.23, "r²SCAN+rVV10": 4.72, "optB88-vdW": 4.28, "RPBE": 6.63, "range": "2.40 eV, 48% of their mean size (0.49 eV without RPBE)", "signs": "agree"}, "mean_of_all_copies_eV": {"rev-vdW-DF2": 4.11, "r²SCAN+rVV10": 4.6, "optB88-vdW": 4.17, "RPBE": 6.48}, "in_rev-vdW-DF2": {"copies_by_their_bonds": {"C to 1 Rh (×5)": 3}, "bonds_to_the_slab_Å": {"C–Rh": "2.12 to 2.20"}, "to_the_nearest_other_copy_Å": "4.19 to 4.33", "mean_bader_charge_e": -0.21, "work_function_eV": 3.85, "largest_move_of_a_slab_atom_Å": 0.21, "structure_Å": "C 4.63 2.32 2.93; C 4.86 3.62 2.22; C 6.24 4.19 2.11; C 6.09 5.66 2.15; C 4.69 5.99 2.19; C 3.93 4.72 2.21; C -0.57 0.00 2.94; C -0.81 1.30 2.23; C -2.19 1.86 2.11; C -2.04 3.33 2.15; C -0.64 3.66 2.19; C 0.12 2.40 2.21; C 2.42 9.82 2.94; C 1.17 9.38 2.22; C 0.00 10.29 2.12; C -1.21 9.44 2.16; C -0.80 8.06 2.19; C 0.68 8.02 2.21"}}, {"copies": 4, "per_nm²": 2.5, "each_further_copy_eV": {"rev-vdW-DF2": 4.39, "r²SCAN+rVV10": 4.89, "optB88-vdW": 4.41, "RPBE": 7.12, "range": "2.73 eV, 52% of their mean size (0.50 eV without RPBE)", "signs": "agree"}, "mean_of_all_copies_eV": {"rev-vdW-DF2": 4.18, "r²SCAN+rVV10": 4.67, "optB88-vdW": 4.23, "RPBE": 6.64}, "in_rev-vdW-DF2": {"copies_by_their_bonds": {"C to 1 Rh (×5)": 4}, "bonds_to_the_slab_Å": {"C–Rh": "2.11 to 2.20"}, "to_the_nearest_other_copy_Å": "3.47 to 3.65", "mean_bader_charge_e": -0.25, "work_function_eV": 3.66, "largest_move_of_a_slab_atom_Å": 0.21, "structure_Å": "C 0.16 4.86 3.00; C 0.71 3.68 2.25; C 2.10 3.34 2.17; C 2.27 1.88 2.09; C 0.90 1.32 2.17; C -0.05 2.40 2.22; C 3.88 6.97 2.99; C 4.61 8.06 2.25; C 4.17 9.43 2.18; C 5.34 10.33 2.10; C 6.52 9.45 2.15; C 6.09 8.08 2.20; C 0.08 9.17 3.00; C -1.22 9.26 2.25; C -2.19 8.19 2.17; C -3.55 8.75 2.09; C -3.39 10.22 2.15; C -1.99 10.53 2.21; C 9.65 1.26 2.95; C 8.67 2.14 2.23; C 7.26 1.89 2.20; C 6.55 3.19 2.18; C 7.55 4.22 2.14; C 8.89 3.60 2.11"}}, {"copies": 5, "per_nm²": 3.2, "each_further_copy_eV": {"rev-vdW-DF2": 7.45, "r²SCAN+rVV10": 8.08, "optB88-vdW": 7.39, "RPBE": 9.97, "range": "2.58 eV, 31% of their mean size (0.69 eV without RPBE)", "signs": "agree"}, "mean_of_all_copies_eV": {"rev-vdW-DF2": 4.83, "r²SCAN+rVV10": 5.35, "optB88-vdW": 4.86, "RPBE": 7.31}, "in_rev-vdW-DF2": {"copies_by_their_bonds": {"C to 1 Rh (×5)": 4, "C to 1 Rh": 1}, "bonds_to_the_slab_Å": {"C–Rh": "2.09 to 2.24"}, "to_the_nearest_other_copy_Å": "3.11 to 3.29", "mean_bader_charge_e": -0.25, "work_function_eV": 3.72, "largest_move_of_a_slab_atom_Å": 0.22, "structure_Å": "C 7.51 2.56 5.77; C 8.14 2.57 4.42; C 8.91 3.66 3.88; C 9.33 3.32 2.61; C 8.83 1.98 2.28; C 8.10 1.57 3.47; C -1.35 5.35 3.09; C -0.68 4.29 2.27; C 0.79 4.30 2.18; C 1.25 2.94 2.11; C 0.09 2.04 2.07; C -1.09 2.91 2.18; C 2.33 8.36 2.94; C 3.38 9.16 2.22; C 3.17 10.62 2.09; C 4.51 11.25 2.13; C 5.51 10.23 2.18; C 4.81 8.93 2.22; C -1.09 11.11 2.93; C -2.12 10.30 2.21; C -1.92 8.83 2.10; C -3.28 8.23 2.14; C -4.25 9.29 2.16; C -3.53 10.58 2.20; C 7.17 6.30 2.91; C 6.12 5.50 2.20; C 4.71 5.77 2.23; C 3.98 4.49 2.19; C 4.95 3.44 2.09; C 6.29 4.04 2.05"}}, {"copies": 7, "per_nm²": 4.5, "each_further_copy_eV": {"rev-vdW-DF2": 7.93, "r²SCAN+rVV10": 8.73, "optB88-vdW": 7.79, "RPBE": 10.2, "range": "2.41 eV, 28% of their mean size (0.94 eV without RPBE)", "signs": "agree"}, "mean_of_all_copies_eV": {"rev-vdW-DF2": 5.72, "r²SCAN+rVV10": 6.32, "optB88-vdW": 5.7, "RPBE": 8.13}, "in_rev-vdW-DF2": {"copies_by_their_bonds": {"C to 1 Rh (×5)": 3, "C to 1 Rh (×2)": 2, "C to 1 Rh (×2); H to 1 Rh": 1, "C to 1 Rh": 1}, "bonds_to_the_slab_Å": {"C–Rh": "2.07 to 2.34", "H–Rh": "1.96"}, "to_the_nearest_other_copy_Å": "2.96 to 3.13", "mean_bader_charge_e": -0.23, "work_function_eV": 3.77, "largest_move_of_a_slab_atom_Å": 0.27, "structure_Å": "C -2.69 10.02 5.52; C -2.68 9.48 4.13; C -1.57 9.45 3.26; C -1.88 8.66 2.13; C -3.27 8.24 2.28; C -3.73 8.77 3.52; C 6.63 4.86 5.38; C 6.66 5.63 4.10; C 7.80 6.13 3.46; C 7.42 6.76 2.22; C 5.96 6.64 2.15; C 5.54 5.96 3.31; C 3.57 1.79 5.53; C 4.17 2.11 4.20; C 5.01 1.31 3.40; C 5.36 2.04 2.23; C 4.67 3.32 2.30; C 3.94 3.32 3.51; C 4.94 9.37 3.49; C 3.90 9.37 2.38; C 3.03 8.25 2.18; C 1.64 8.72 2.04; C 1.71 10.18 2.04; C 3.08 10.58 2.20; C 2.28 6.63 5.25; C 1.29 6.24 4.20; C 1.49 5.70 2.96; C 0.20 5.54 2.27; C -0.79 6.00 3.24; C -0.14 6.44 4.36; C 0.41 2.42 3.47; C 0.68 1.52 2.29; C 2.10 1.17 2.03; C 2.18 -0.29 2.01; C 0.85 -0.83 2.06; C -0.09 0.30 2.12; C 8.44 1.56 3.50; C 8.99 2.12 2.19; C 8.69 3.55 2.04; C 9.91 4.32 2.03; C 11.05 3.42 2.00; C 10.49 2.04 2.03"}}], "denser_layers": "The search stopped once further copies bound over 3.5 eV more weakly than a lone one on PET-MAD. Beyond 5 in the cell further copies bind over 3.5 eV more weakly than a lone one in rev-vdW-DF2, so those rows are forced packings. A real layer may saturate well before that.", "whether_the_methods_agree_on_further_copies": {"margin_eV": 0.05, "on_each_member's_sign": {"agree": 6, "disagree": 0}, "on_each_pair's_order": {"agree": 15, "disagree": 0}}, "run_times": ["a search for a fragment's layers with the learned potential PET-MAD (191 atoms): 3,828 s on 16 vCPUs (AMD EPYC).", "anneals by molecular dynamics, and relaxations with a learned potential, and not DFT, 6 runs (113 to 191 atoms): 95 to 126 s each on one shared H100.", "relaxations with a learned potential, and not DFT, 6 runs (113 to 191 atoms): 1 to 3 s each on one shared H100.", "rev-vdW-DF2 relaxation of a slab in our DFT code, 27 runs (100 to 191 atoms): 59 to 1,141 s each on 16 vCPUs (AMD EPYC).", "rev-vdW-DF2 single point on a slab in our DFT code, with a search for lower electronic states, 5 runs (100 to 165 atoms): 39 to 1,779 s each on 16 vCPUs (AMD EPYC).", "r²SCAN+rVV10 single point on a slab in our DFT code, with a search for lower electronic states, 7 runs (100 to 191 atoms): 298 to 801 s each on 16 vCPUs (AMD EPYC).", "optB88-vdW single point on a slab in our DFT code, with a search for lower electronic states, 7 runs (100 to 191 atoms): 86 to 302 s each on 16 vCPUs (AMD EPYC).", "RPBE single point on a slab in our DFT code, with a search for lower electronic states, 7 runs (100 to 191 atoms): 68 to 155 s each on 16 vCPUs (AMD EPYC).", "a run of our DFT code that needed more memory, 3 runs (126 to 191 atoms): 656 to 1,418 s each on 16 vCPUs (AMD EPYC).", "rev-vdW-DF2 single point on a slab in our DFT code, with a search for lower electronic states, 3 runs (126 to 191 atoms): 635 to 768 s each on 32 vCPUs (AMD EPYC)."]}